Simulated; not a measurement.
{"formula": "SrNpO3", "space_group": "Imma", "property": "relaxed structure and formation energy", "method": {"name": "r²SCAN", "program": "dft", "known_error": "On compounds of Pa to Cm in our tests, with or without rVV10, it missed over 50 measured formation enthalpies by 0.07 to 0.08 eV per atom and 147 volumes by 2.2% on average."}, "notes": ["A learned potential took the relaxation's first steps, and DFT finished it. No distortion of lower symmetry was looked for, except any that an order of spins or orbitals brings, so the crystal may be unstable against one.", "The values with spin–orbit coupling rest on a further run, with no atom moved and the spins started along c. All the others leave it out. With Pa to Cm we haven't tested the coupling's effect on the formation energy against measurement, and it can differ much between functionals and between programs.", "The hull is built from a list of measured and predicted phases of these elements, in the same method. Most of those were relaxed by a learned potential and then loosely by DFT, which in a few left the potential's cell as it was.", "In our tests the cohesive energies of Th to Cm missed by up to 1 eV per atom.", "A label such as O1 counts that element's sites, in the structure's order.", "The formation energy is relative to fcc Sr (ferromagnetic in r²SCAN, unlike the real metal; the moments lower that metal by about 8 meV per Sr atom), α-Np and O₂ molecules.", "A partly filled 5f shell has several states in r²SCAN, and a calculation can end in one that is up to 0.1 eV per atom above the lowest, with another gap and another ranking of the magnetic orders.", "The moments on neptunium are the spins alone, without the orbital moment, which opposes the spin and is usually as large or larger. The real moments on neptunium, and their order, may be quite different, or they may vanish.", "Neptunium has no stable isotope, so this crystal is radioactive.", "Its gap is called direct or indirect in the zone of the magnetic cell, which is twice as large as the crystal's primitive cell and folds its bands. r²SCAN puts the filled 5f levels of neptunium too high and the empty ones too low, so the real gap may be much wider than r²SCAN's, as it was by 1.5 to 2 eV in our tests of three dioxides.", "With spin–orbit coupling a gap in r²SCAN is usually too narrow, so it needn't be nearer the real one than the gap without.", "r²SCAN can choose the wrong magnetic order, or give one to a crystal that really has none."], "caution": "Some of these results are doubtful; see the notes after them.", "values": {"formation_energy_eV_per_atom": -3.413, "energy_above_hull_meV_per_atom": 20, "cohesive_energy_eV_per_atom": 6.35, "band_gap_eV": 1.48, "gap_is_direct": false, "least_direct_gap_eV": 1.5, "density_g_per_cm3": 7.72, "volume_Å3_per_atom": 16.03, "magnetic_order": "antiferromagnetic", "kind_of_order_is_decided_in_this_method": true, "net_moment_μB_per_formula_unit": 0.0, "formation_energy_with_spin_orbit_eV_per_atom": -3.415, "band_gap_with_spin_orbit_eV": 1.26, "dimensions_of_bonding": 3, "is_polar": false, "nearest_neighbours_Å": {"Np–O": 2.23, "Sr–O": 2.49}, "neighbours": {"Sr": "7 O (1 at 2.49, 4 at 2.60 and 2 at 3.17 Å) [5 more O at 3.53 to 3.61 Å]", "Np": "6 O (4 at 2.23 and 2 at 2.26 Å) [NpO₆ octahedron, angles 86 to 94°]", "O1": "2 Np at 2.26 Å (144° apart) and 3 Sr (1 at 2.49 and 2 at 3.17 Å)", "O2": "2 Np at 2.23 Å (151° apart) and 2 Sr at 2.60 Å"}, "shortest_distances_of_other_pairs_Å": {"Sr–Np": 3.62}, "lowest_mixture_of_other_formulas": [{"formula": "Sr2NpO4", "space_group": "Pbam", "share_of_atoms": 0.7, "formation_energy_eV_per_atom": -3.312, "structure_is_from": "OQMD"}, {"formula": "NpO2", "space_group": "Fm-3m", "share_of_atoms": 0.3, "formation_energy_eV_per_atom": -3.689, "structure_is_from": "the Materials Project"}], "energy_above_that_mixture_meV_per_atom": 12}, "structure": {"cell": {"a": 6.114, "b": 8.595, "c": 6.102}, "sites": [["Sr", "4e", 0, 0.25, 0.4773], ["Np", "4a", 0, 0, 0], ["O", "4e", 0, 0.25, 0.8858], ["O", "8g", 0.25, 0.0659, 0.25]], "relaxed_in": "r²SCAN", "before_relaxation": {"source": "a calculated one, made by putting other elements into a structure from the Materials Project or the Crystallography Open Database and relaxing it with the learned potential PET-OMat", "space_group": "Imma", "cell": {"a": 6.116, "b": 8.594, "c": 6.103}, "sites": [["Sr", "4e", 0, 0.25, 0.4793], ["Np", "4a", 0, 0, 0], ["O", "4e", 0, 0.25, 0.8909], ["O", "8g", 0.25, 0.0627, 0.25]]}}, "notes_on_the_results": {"notes": ["Through its 7 O, Sr shares edges with 4 Sr and 6 Np, and corners with 2 Sr and 2 Np. Through its 6 O, Np shares edges with 6 Sr, and corners with 2 Sr and 6 Np (Np–O–Np 144 to 151°).", "The crystal lies 20 meV per atom above another structure of this formula, one from OQMD in space group Pnma. That structure has a formation energy of −3.433 eV per atom and 15.9 Å³ per atom, and is listed with 20 atoms in its primitive cell. On its own mesh of k-points, that structure's gap is 1.0 eV in r²SCAN (a full calculation may find another magnetic order, and a gap that differs by about 1 eV).", "In rougher runs, whose k-points may differ, another magnetic order lies only 0.2 meV per Np above the one that is given, and has a gap in r²SCAN that is about 0.3 eV narrower."]}, "run_times": {"relaxation_and_ground_state": ["r²SCAN single point, 8 runs: from 19 s (10 atoms, 5×5×5 k-mesh, light settings) to 7.7 min (20 atoms, 64 k-points, spin-polarised, light settings) on 4 vCPUs (Intel Xeon), summing to 16 min.", "r²SCAN single point, 5 runs (spin-polarised): from 41 s (40 atoms, 32 k-points, light settings) to 9.7 min (20 atoms, 108 k-points) on 16 vCPUs, summing to 15 min.", "r²SCAN relaxation (10 atoms, 5×5×5 k-mesh, spin-polarised, 8 steps): 56 s on 16 vCPUs (Intel Xeon).", "r²SCAN single point with band energies, 3 runs (20 atoms, spin-polarised): from 82 s (24 k-points, bands at 10 k-points) to 3.4 min (108 k-points, bands at 12 k-points) on 16 vCPUs, summing to 7.8 min.", "r²SCAN+SOC single point with band energies, 2 runs (20 atoms, 24 k-points): 6.8 min (bands at 10 k-points) and 18 min (with a search for the band edges over many further k-points) on 16 vCPUs (Intel Xeon).", "Together these used 14 vCPU-hours."]}}